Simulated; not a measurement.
{"formula": "Na6HgTe4", "space_group": "Imm2", "property": "electric field gradients and quadrupole couplings", "method": {"name": "r²SCAN+rVV10", "program": "dft", "known_error": "These runs use's own PAW data, which differ from the ground state's."}, "notes": ["The gradients are for atoms at rest. Vzz is the tensor's principal value of largest size. A coupling is the size of eQVzz/h, for the isotope's tabulated quadrupole moment Q (Stone, IAEA, INDC(NDS)-0833, 2021). A site's number counts its element's sites in the structure's order.", "Spin–orbit coupling is left out, which can move the gradients at and beside Hg and Te. In our tests it moved some heavy elements' by next to nothing, and Bi's in Bi₂Se₃ by over half.", "We haven't compared a gradient at Hg with measurement, so the known error doesn't cover it.", "The remaining notes are on the crystal's structure and ground state.", "Without spin–orbit coupling, a narrow gap in r²SCAN+rVV10 of a compound of Sb, Te, Hg or Tl can be too wide as well as too narrow.", "With spin–orbit coupling a gap in r²SCAN+rVV10 is usually too narrow, so it needn't be nearer the real one than the gap without."], "caution": "Some of these results are doubtful; see the notes after them.", "values": {"sites": {"Na1": {"Vzz_1e21_V_per_m2": 0.75, "asymmetry": 0.36, "isotope": "23Na", "quadrupole_coupling_size_MHz": 1.9, "highest_NQR_line_MHz": 0.968}, "Na2": {"Vzz_1e21_V_per_m2": 0.49, "asymmetry": 0.99, "isotope": "23Na", "quadrupole_coupling_size_MHz": 1.23, "highest_NQR_line_MHz": 0.711}, "Na3": {"Vzz_1e21_V_per_m2": 0.48, "asymmetry": 0.22, "isotope": "23Na", "quadrupole_coupling_size_MHz": 1.19, "highest_NQR_line_MHz": 0.602}, "Hg": {"Vzz_1e21_V_per_m2": 40.4, "asymmetry": 0.45, "Vzz_axis": "along b", "isotope": "201Hg", "quadrupole_coupling_size_MHz": 378, "highest_NQR_line_MHz": 195}, "Te1": {"Vzz_1e21_V_per_m2": 51.4, "asymmetry": 0.15}, "Te2": {"Vzz_1e21_V_per_m2": -34.4, "asymmetry": 0.61}, "Te3": {"Vzz_1e21_V_per_m2": -4.25, "asymmetry": 0.79}}}, "structure": {"cell": {"a": 4.567, "b": 16.033, "c": 8.964}, "sites": [["Na", "4d", 0, 0.123, 0], ["Na", "4d", 0, 0.3109, 0.2187], ["Na", "4d", 0, 0.3604, 0.8348], ["Hg", "2a", 0, 0, 0.5788], ["Te", "2a", 0, 0, 0.274], ["Te", "2b", 0, 0.5, 0.2743], ["Te", "4d", 0, 0.2455, 0.5321]], "relaxed_in": "r²SCAN+rVV10", "starting_structure": "a calculated one from the Alexandria database"}, "ground_state": {"method": "r²SCAN+rVV10", "program": "dft", "energy_above_hull_meV_per_atom": 29, "magnetic_order": "none"}, "notes_on_the_results": {"notes": ["Where the asymmetry is near 1, Vzz's sign and axis say little."]}, "run_times": {"this_property": ["r²SCAN+rVV10 single point with electric field gradients (11 atoms, 135 k-points): 55 s on 4 vCPUs (Intel Xeon)."]}}